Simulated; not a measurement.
{"formula": "K2CeI6", "space_group": "R-3", "property": "effective masses", "method": {"name": "r²SCAN+rVV10 without spin–orbit coupling or phonons, as the bare bands' conductivity masses, averaged over each edge's carriers at 300 K", "program": "The DFT code and BoltzTraP2 26.3.1"}, "notes": ["A carrier's mass is the harmonic mean over directions.", "The distance to the next band is the least at one k-point, among the states within 0.1 eV of the edge.", "A density-of-states mass gives the effective density of states at 300 K, and can lie under the conductivity mass where a band isn't parabolic.", "Spin–orbit coupling on its heavy atoms can change the masses markedly.", "Values are capped at 50 mₑ. A heavier mass is only rough, and the interpolation's noise can make it far too light.", "Coordinates of k are in the reciprocal axes of the conventional cell.", "The remaining notes are on the crystal's structure and ground state.", "r²SCAN leaves the 4f electron of trivalent Ce at the Fermi level, which can make an insulator a metal. A partly filled 4f shell has several states in r²SCAN, and a calculation can end in one that is up to 0.1 eV per atom above the lowest.", "The gap of a halide in r²SCAN+rVV10 is typically 25 to 35% too narrow, by our tests.", "With spin–orbit coupling a gap in r²SCAN+rVV10 is usually too narrow, so it needn't be nearer the real one than the gap without."], "caution": "Some of these results are doubtful; see the notes after them.", "structure": {"cell": {"a": 8.306, "c": 19.791}, "sites": [["K", "6c", 0, 0, 0.2847], ["Ce", "3a", 0, 0, 0], ["I", "18f", 0.0768, 0.3305, 0.0865]], "relaxed_in": "r²SCAN+rVV10", "starting_structure": "a calculated one, made by putting other elements into a structure from the Materials Project or the Crystallography Open Database and relaxing it with the learned potential PET-OMat"}, "values": {"electron_mass_mₑ": "over 50", "electron_masses_by_direction_mₑ": {"in the ab plane": "over 50", "along c": "over 50"}, "electron_mass_within_layers_mₑ": "over 50", "electron_density_of_states_mass_mₑ": 34, "effective_density_of_conduction_states_at_300_K_per_cm3": 4.9e+21, "conduction_bottom_at": "Γ", "distance_to_the_next_conduction_band_eV": 0.16, "hole_mass_mₑ": 3.9, "hole_masses_by_direction_mₑ": {"in the ab plane": 5.0, "along c": 2.8}, "hole_density_of_states_mass_mₑ": 8.8, "effective_density_of_valence_states_at_300_K_per_cm3": 6.6e+20, "valence_top_at": "Γ", "distance_to_the_next_valence_band_eV": 0.0}, "ground_state": {"method": "r²SCAN+rVV10", "program": "dft", "energy_above_hull_meV_per_atom": 44, "magnetic_order": "none"}, "notes_on_the_results": {"notes": ["Electrons, whose edge lies at Γ: 52000 mₑ in the ab plane and 23000 along c, with a harmonic mean of 37000. Within the layers the harmonic mean is 53000. Their density-of-states mass, with all bands and valleys, is 33.8 mₑ. At the edge's own wavevector, the next band lies 0.19 eV higher. Among the states within 0.1 eV of the edge, that vertical distance falls to about 0.16 eV.", "HSE06 puts the conduction bottom at zone-boundary point k = (0, 0, 1.5), so the electrons' masses may differ from these.", "With spin–orbit coupling the conduction bottom is at the zone-boundary point k = (0, 0, 1.5), so the electrons' masses may differ from these.", "The conduction band may be cerium's 4f, which r²SCAN misplaces.", "A check of the slopes at some points suggests that the interpolation makes the electrons about 7% too light.", "The remaining notes are on the crystal's structure and ground state.", "The crystal's relaxation moved far from the starting structure.", "Another structure of this formula, one from Alexandria in space group P2_1/c, lies 23 meV per atom below the crystal.", "Its Ce comes out tetravalent, with no moment, which is doubtful in a compound without N, O, F or Cl: in our tests Ce was trivalent in all 30 such compounds that had a gap and a measured structure, though most of their formulas ask for that. So the real crystal, if it exists, may have moments on Ce, and then a narrower gap or none, whatever the method's usual error."], "on_the_method": {"known_error": "We have no test on bands as narrow as its electrons' and holes', whose masses depend strongly on the functional, and whose real carriers often hop as small polarons."}}, "run_times": {"this_property": ["r²SCAN+rVV10 single point with band energies, 3 runs (9 atoms, 3×3×3 k-mesh): from 11 s (bands at 2 k-points) to 18 s (bands at 23 k-points) on 4 vCPUs (AMD EPYC), summing to 42 s.", "r²SCAN+rVV10 single point with band energies, 4 runs (9 atoms, 3×3×3 k-mesh): from 15 s (bands at 177 k-points) to 21 s (bands at 320 k-points) on 16 vCPUs (AMD EPYC), summing to 71 s.", "BoltzTraP2, band interpolation and Boltzmann transport (9 atoms, 15 bands, 451 irreducible k-points): 18 s on 4 vCPUs (AMD EPYC).", "Together these used 23 vCPU-minutes."]}}